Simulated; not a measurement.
{"step": "MoF4* → MoF3* + F*", "covered_by": "Si*, 24 in the cell, or 17.7 a nm²", "face": "Mo₃Si(110)", "about": "Part of a network of reactions for the thermal atomic layer deposition of Mo3Si on itself. The slab was cut from the crystal at rev-vdW-DF2's lattice (a = 4.891 Å), and is 6.7 Å thick, with its lowest 44% of atoms held and Si outermost. In rev-vdW-DF2 it had the lowest surface energy of 15 endings of 5 low-index faces that aren't polar, each in its smallest cell, at chemical potentials midway between those of the film's equilibria with its two neighbouring solids. In rev-vdW-DF2's tests of this slab with Cl, CO and an adatom, a finer k-mesh than the energies' moved an energy of adsorption by up to 0.008 eV (0.5%), a wider cell (where the site was the same) by 0.005 eV (0.3%), and more held layers by 0.05 eV (3.1%), where the percentages are of those energies' mean size.", "method": "Plane-wave PAW DFT in our DFT code. rev-vdW-DF2 made the structures and vibrations, from starts that learned potentials proposed, and r²SCAN+rVV10, optB88-vdW and RPBE are single points on those structures. optB88-vdW is close kin to rev-vdW-DF2, so their agreement shows little. RPBE has no dispersion, so it binds large fragments too weakly, to the slab and to each other. A star marks what is adsorbed. Energies are electronic, with no zero-point energy unless they say so. PET-MAD ran with D3 dispersion. The slab is Mo48Si24, with its lowest 32 atoms held, in a cell of 1.35 nm² by 25 Å, with a dipole correction. Its k-mesh is 2×2 shifted for structures and 3×3 shifted for energies, which are extrapolated from a Gaussian smearing of 0.2 eV. Each energy had a search for lower electronic states. rev-vdW-DF2's also tested for a magnet, and the other methods have spin only where it found one. In a bond or a structure the slab's atoms are marked (s) and the layer's (l), and z is from the slab's highest atom under the layer alone. Atoms count as bonded within 1.22 times the sum of their covalent radii plus 0.1 Å, and hollows of different stacking aren't told apart. Wavenumbers are with the slab held still, so by the reduced mass the stretch of a bond to one of its atoms is too low, by up to about half where that atom is much the lighter. The layer is held still too, so the stretch of a heavy atom's bond to one of its light atoms can be several times too low. The layer serves as the surface. Its atoms stay near their places in the lowest arrangement found in which all touch the slab, and none of the slab's moves by over about 1.8 Å. Each energy is taken against that layer alone. Whatever the equation names is added to the whole layer. Whether such a layer would form, or last at a process's temperature, isn't tested here. Each reactant and product is at its lowest found, in a cell of its own with the whole layer.", "the_layer_alone_in_rev-vdW-DF2": {"copies_by_their_bonds": {"Si to 1 Si": 7, "Si to 3 Mo and 2 Si": 5, "Si to 2 Mo and 2 Si": 4, "Si to 1 Mo": 3, "Si to 2 Mo and 1 Si": 2, "Si to 3 Mo and 1 Si": 2, "Si to 3 Mo and 3 Si": 1}, "contacts_of_bonding_length_between_copies": {"Si–Si": 40}}, "search": "The learned potential PET-MAD began 18 scans and 40 guesses with the bonds half made, and refined the lowest. DFT tried 2 of its lowest paths, and a lower one may exist. Moves between sites are taken to be faster than the step.", "known_errors": ["Against 15 barriers of small molecules on Ru, Rh, Ir and NiAl, derived from measurements (three are those of functionals that match molecular beams, one of them RPBE), the mean absolute error was 0.41 eV (46% of the mean size) in rev-vdW-DF2, 0.50 (55%) in r²SCAN+rVV10, 0.35 (39%) in optB88-vdW and 0.16 (18%) in RPBE. On average rev-vdW-DF2 put the 7 from the gas 0.56 eV (77%) too low, the 5 splittings on the surface 0.29 eV (31%) too low and the 3 recombinations 0.28 eV (22%) too high. In rev-vdW-DF2, 29 differences between them of over 0.2 eV (0.87 on average) were 58% off, and 86% had the right sign. So rev-vdW-DF2 missed our pass mark (0.2 eV and 25%, with differences under 50% off and 85% right in sign). RPBE met it. Trends between faces are barely tested. No measured case had a halogen, a precursor or a large ligand, or was on Mo or a silicide.", "In all 26 whole reactions that were checked against tabulated enthalpies (of metal halides, carbonyls and RuO₄), all four methods put the way from the gaseous precursor to the film too far uphill, by a mean 1.6 to 1.9 eV a molecule (47% to 57% of the mean size). Their spread doesn't show this error, and how it's shared among the steps is unknown.", "That check is of clean faces. Among spectators only two values were checked, water's binding among O on Ru and CO's barrier to burning among O on Rh (with 0.44 of a layer, against the measured 0.5), and the mean absolute error was 0.18 eV (20% of the mean size) in rev-vdW-DF2, 0.33 (37%) in r²SCAN+rVV10, 0.18 (21%) in optB88-vdW and 0.27 (30%) in RPBE. These are too few for a pass.", "A lower arrangement may exist. A fragment that is no step's reactant has seldom had such a start.", "Of 161 random states and tops on covered faces, a search twice as long from another seed found one lower by over 0.1 eV for 29 (18%), by 1.12 eV at most, and only a higher one for 25. It found one for 1 of the 2 that had none.", "In 14 random cases with no spin in the narrower cells, VASP's r²SCAN+rVV10 gave the saddles' heights over their two ends within 0.008 eV of this program's on average (1.0% of their mean size), and 0.04 eV at worst."], "outcome": "On the lowest proposed path DFT found no saddle, and its start relaxed straight to the products. The top is no stationary point: DFT relaxed it with its reacting coordinates held where PET-MAD's path was highest, and with springs on any other bond within the adsorbate that was about to part.", "top_above_the_reactants_eV": {"covered": {"rev-vdW-DF2": -0.08, "r²SCAN+rVV10": -0.18, "optB88-vdW": -0.18, "RPBE": -0.11, "range": "0.10 eV, 73% of their mean size (0.10 eV without RPBE)"}, "clean": {"rev-vdW-DF2": 0.13, "r²SCAN+rVV10": 0.14, "optB88-vdW": 0.13, "RPBE": 0.16}}, "top_above_the_products_eV": {"covered": {"rev-vdW-DF2": 1.37, "r²SCAN+rVV10": 1.34, "optB88-vdW": 1.09, "RPBE": 1.39, "range": "0.30 eV, 23% of their mean size (0.28 eV without RPBE)"}, "clean": {"rev-vdW-DF2": 0.57, "r²SCAN+rVV10": 0.57, "optB88-vdW": 0.58, "RPBE": 0.71}}, "reaction_energy_eV": {"covered": {"rev-vdW-DF2": -1.45, "r²SCAN+rVV10": -1.52, "optB88-vdW": -1.27, "RPBE": -1.5, "range": "0.25 eV, 17% of their mean size (0.25 eV without RPBE)", "signs": "agree"}, "clean": {"rev-vdW-DF2": -0.45, "r²SCAN+rVV10": -0.43, "optB88-vdW": -0.45, "RPBE": -0.55}}, "rates": {"about": "By transition-state theory, at kT/h over the highest in free energy of the top and the two sides, with no tunnelling, diffusion or count of equivalent paths. Where two fragments meet, a constant is per site, and is to be multiplied by both coverages. The adsorbate's atoms vibrate harmonically on a rigid slab, with imaginary modes and those under 50 cm⁻¹ raised to that, which understates the entropy of what is loosely bound. They leave out the layer's own vibrations and the entropy of its arrangements.", "°C": [200, 300, 400], "forward": "In every method its free energy only falls, so it's at the theory's ceiling of kT/h, about 1e13 per s.", "backward": {"rev-vdW-DF2_zero_point_change_to_the_top_eV": -0.02, "rev-vdW-DF2_prefactor_over_the_top_at_300_°C_per_s": "6.6e+12", "log10_rate_constant_per_s": {"rev-vdW-DF2": [-2.3, 0.5, 2.4], "r²SCAN+rVV10": [-3.1, -0.2, 1.9], "optB88-vdW": [-0.5, 2.0, 3.7], "RPBE": [-2.9, 0.0, 2.0], "range": [2.6, 2.2, 1.8], "range_without_RPBE": [2.6, 2.2, 1.8]}}}, "in_rev-vdW-DF2": {"apart": {"MoF4*": "Mo to 2 Si; F to 1 Si", "MoF3*": "Mo to 4 Si; F to 1 Si", "F*": "F to 1 Si"}, "along_the_path": {"top": {"eV_against_the_top_on_the_structures_mesh": 0.0, "parting_Mo1–F2_Å": 2.78, "bonded": "Mo to 3 Si; F to 1 Si"}, "after": {"eV_against_the_top_on_the_structures_mesh": -0.14, "parting_Mo1–F2_Å": 3.53, "bonded": "Mo to 3 Si; F to 1 Si"}}, "at_the_top": {"bonds_to_the_slab_Å": {"Mo1–Si(l)": [2.5, 2.6, 2.7], "F2–Si(l)": [1.66]}, "own_bonds_Å": {"Mo1–F3": 1.91, "Mo1–F4": 1.91, "Mo1–F5": 1.89}, "bader_charge_e": -1.02, "bader_charges_e": {"Mo1": 1.7, "F2": -0.86, "F3": -0.63, "F4": -0.64, "F5": -0.6}, "work_function_eV": {"the_layer_alone": 4.65, "with_it": 5.14}, "moment_of_the_cell_μB": 0.72, "wavenumbers_cm-1": "27i 68 75 88 94 115 133 159 191 206 230 541 554 575 612", "structure_Å": "Mo1 0.00 0.00 3.80; F2 1.02 -2.50 4.44; F3 -0.51 1.83 4.00; F4 -1.33 -1.26 4.31; F5 1.31 0.31 5.13; Si(l) 1.61 0.64 2.00; Si(l) -1.59 0.32 1.64; Si(l) 0.19 -1.44 1.64; Si(l) 0.88 -3.27 2.99"}}, "notes": ["On the clean face, the Mo–F distance is already 2.64 Å in the minimum before the saddle, which is past what counts as a bond. ", "Where a top lies below the reactants or the products, the barrier is only the rise to the higher of those."], "doubts": ["Some of these results are doubtful; see the notes after them."], "notes_on_the_results": {"doubts": ["MoF4* moves an atom of the slab or the layer by 1.22 Å, so it doesn't simply lie on the face as that was cut.", "MoF4* on the clean face is 0.25 eV higher in rev-vdW-DF2 in the lowest pose found with no bond past the usual limit.", "In rev-vdW-DF2 1 of 4 starts of MoF3* didn't stay as they were. The lowest of those became MoF* + 2 F*, 1.32 eV below the given state, which may be short-lived.", "The top moves an atom of the slab or the layer by 1.24 Å, so it doesn't simply lie on the face as that was cut.", "Another path has a saddle in rev-vdW-DF2, at +0.47 eV from this top."]}, "run_times": ["a search for a fragment's layers with the learned potential PET-MAD (104 atoms): 2,033 s on 16 vCPUs (AMD EPYC).", "anneals by molecular dynamics, and relaxations with a learned potential, and not DFT (96 atoms): 96 s on one shared H100.", "relaxations with a learned potential, and not DFT (96 atoms): 3 s on one shared H100.", "rev-vdW-DF2 relaxation of a slab in our DFT code, 5 runs (96 atoms): 106 to 412 s each on 16 vCPUs (AMD EPYC, Intel Xeon).", "rev-vdW-DF2 single point on a slab in our DFT code, with a search for lower electronic states, 3 runs (96 atoms): 51 to 782 s each on 16 vCPUs (AMD EPYC, Intel Xeon).", "a search for a fragment's poses with the learned potential PET-MAD (101 atoms): 1,909 s on 16 vCPUs (Intel Xeon).", "a search for a step's saddles with the learned potential PET-MAD (101 atoms): 2,766 s on 16 vCPUs (Intel Xeon).", "rev-vdW-DF2 search for a saddle and its ends in our DFT code, with the learned potential PET-MAD choosing the steps (101 atoms): 3,580 s on 16 vCPUs (AMD EPYC).", "r²SCAN+rVV10 single point on a slab in our DFT code, with a search for lower electronic states (96 atoms): 280 s on 16 vCPUs (AMD EPYC).", "optB88-vdW single point on a slab in our DFT code, with a search for lower electronic states (96 atoms): 88 s on 16 vCPUs (AMD EPYC).", "RPBE single point on a slab in our DFT code, with a search for lower electronic states (96 atoms): 63 s on 16 vCPUs (Intel Xeon).", "rev-vdW-DF2 single point on a slab in our DFT code, with a search for lower electronic states (101 atoms): 277 s on 32 vCPUs (AMD EPYC).", "r²SCAN+rVV10 single point on a slab in our DFT code, with a search for lower electronic states (101 atoms): 389 s on 32 vCPUs (AMD EPYC).", "optB88-vdW single point on a slab in our DFT code, with a search for lower electronic states (101 atoms): 203 s on 32 vCPUs (AMD EPYC).", "RPBE single point on a slab in our DFT code, with a search for lower electronic states (101 atoms): 400 s on 32 vCPUs (Intel Xeon).", "rev-vdW-DF2 force constants of an adsorbate by finite differences in our DFT code (101 atoms): 3,146 s on 16 vCPUs (Intel Xeon)."]}